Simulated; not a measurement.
{"formula": "BiGaTeO6", "space_group": "P312", "property": "point defect", "of": {"defect": "Sb on Te's site"}, "method": {"name": "HSE06 supercell at one k-point, with the atoms held where r²SCAN left them after a search in PBEsol, and corrected for its size", "program": "VASP 6.6.1, with our DFT code for the band gap and the permittivities, and pydefect 0.10.1 for the correction", "known_error": "Only two deep acceptors' levels were checked, which were 0.06 and 0.13 eV deeper than measured."}, "notes": ["Charges from +1 to −1 were calculated, in a supercell of 72 atoms whose images lie 10.0 Å apart. There, at one mean-value k-point, away from Γ, VASP relaxed eight defect structures with PBEsol, and then, with r²SCAN, the best at each charge that the defect held. A relaxation stops, often at its first step in the second functional, once it is predicted to gain under 4 meV more in the first or 8 meV in the second, and that gain is counted. One that runs out of steps may have up to 50 meV left. The size correction (after Kumagai and Oba) uses a static permittivity of 22 to 29 by axis.", "Only the nearest neighbours are listed, so longer bonds may be left out.", "A shallow level's depth isn't the hybrid's own, since the model takes its mass and permittivity from the study in r²SCAN. In such a compound of Bi, HSE06's gap may be too wide as well as too narrow, and the levels' depths err with it.", "The remaining notes are on the crystal's structure and ground state.", "With spin–orbit coupling a gap in r²SCAN is usually too narrow, so it needn't be nearer the real one than the gap without."], "caution": "Some of these results are doubtful; see the notes after them.", "structure": {"cell": {"a": 5.163, "c": 5.01}, "sites": [["Bi", "1a", 0, 0, 0], ["Ga", "1d", "1/3", "2/3", 0.5], ["Te", "1f", "2/3", "1/3", 0.5], ["O", "6l", 0.3741, 0.0073, 0.2854]], "relaxed_in": "r²SCAN", "starting_structure": "a calculated one from the Open Quantum Materials Database"}, "values": {"host_band_gap_eV": 3.58, "stable_charges": [0, -1], "transition_levels": [{"charges": "0/-1", "above_valence_band_eV": 0.01, "below_conduction_band_eV": 3.57, "kind": "shallow acceptor"}]}, "ground_state": {"method": "r²SCAN", "program": "our DFT code", "energy_above_hull_meV_per_atom": 0, "magnetic_order": "none"}, "notes_on_the_results": {"notes": ["VASP then ran HSE06 on two of the defect's structures and on the perfect cell, with the atoms held. Those are the states that were stable in r²SCAN or might become so, and the hybrid hasn't tested any other charge. The valence-band top is the perfect cell's highest level, moved by r²SCAN's step from its k-point to the true top, and the gap of 3.6 eV is HSE06's by our DFT code. These values leave out spin–orbit coupling, which narrows the ground state's gap by 0.53 eV.", "As the Fermi level rises through the gap, the defect's charge goes from 0 to −1. (0/−1) is shallow: no deeper state of its hole was found, and a hydrogen-like model with a calculated band mass of 0.64 free-electron masses binds it by roughly 0.015 eV. No positive state was found to be stable in the gap.", "Counting from the valence-band top, the study from r²SCAN's energies, in the same gap, has (0/−1) shallow, about 0.015 eV from the valence-band top by a hydrogen-like model.", "At a charge of −1, it has 6 O at 1.98 Å, where Te had 6 O at 1.93 Å.", "In HSE06 some of the charge is in a band at a charge of 0, so that state is left out.", "These further numbers aren't settled. A state at a charge of 0 isn't counted, since some of the charge is in a band. If it is counted, then by HSE06's own states, at 0 and −1, (0/−1) lies 0.09 eV above the valence-band top. The energy of so spread a hole depends on the cell. At its one k-point, the perfect crystal's highest filled level lies 0.18 eV below the valence-band top, and the hole gains up to 0.14 eV by exchange with itself.", "The remaining notes are on the crystal's structure and ground state.", "Without spin–orbit coupling, a wide gap in r²SCAN of an oxide of Bi is typically within about 10% of the measured edge of absorption."]}, "run_times": {"this_property": ["Our DFT code, r²SCAN single point (9 atoms, 96 k-points): 7 s on 4 vCPUs (AMD EPYC).", "Our DFT code, HSE06 single point with band energies (9 atoms, 96 k-points, bands at 3 k-points): 39 s on 16 vCPUs (AMD EPYC).", "Our DFT code, r²SCAN single point with band energies (9 atoms, 6×6×6 k-mesh, bands at 4 k-points): 10 s on 4 vCPUs (AMD EPYC).", "Our DFT code, r²SCAN DFPT Γ-point phonons, permittivity and Born charges with their ground state (9 atoms, 96 k-points, further k-points of its own for the field's response): 17 s on 16 vCPUs (AMD EPYC).", "pydefect, finite-size charge corrections, 12 runs: 2 to 3 s each on 4 vCPUs, summing to 30 s.", "Its runs, timed or not, include those on the perfect crystal, and the semilocal search for the defect's structures."]}}